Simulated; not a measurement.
{"formula": "Ag3MnS4", "space_group": "I-42m", "property": "magnetic ground state among collinear orders", "method": {"name": "r²SCAN", "program": "dft", "known_error": "On metals of V to Ni other than oxides and halides in our tests, it told rightly whether a magnet has a net moment or is an antiferromagnet in 82 of 96, made strong magnets' net moments 14% too large on average, and gave moments to 13 of 22 that have no magnetic order. Its competing phases and elements may have used any of our builds. Put on one zero, their energies agreed within 0.13 meV per atom in nine of ten, but about one magnetic run in fifty ended in another state."}, "notes": ["The moments are spins alone, and a site's is that within a sphere whose radius is about 0.4 of its atom's shortest bond.", "A label such as Ag1 counts that element's sites, in the structure's order.", "The polarisation is averaged over about 0.1 eV.", "In our tests r²SCAN made most magnetic metals' net moments too large, a few by over half. A weak moment can be several times too large, and even a large one may not be real.", "Without a U, r²SCAN can turn an insulating sulfide or selenide with moments into a metal, as r²SCAN did GaV₄S₈ in our tests, though most such metals had no gap in HSE06 either."], "caution": "Some of these results are doubtful; see the notes after them.", "structure": {"cell": {"a": 5.679, "c": 10.736}, "sites": [["Ag", "2a", 0, 0, 0], ["Ag", "4d", 0, 0.5, 0.25], ["Mn", "2b", 0, 0, 0.5], ["S", "8i", 0.2228, 0.2228, 0.3874]], "relaxed_in": "r²SCAN", "starting_structure": "a calculated one from the Alexandria database"}, "values": {"magnetic_order": "ferromagnetic", "kind_of_order_is_decided_in_this_method": true, "net_moment_μB_per_formula_unit": 2.0, "magnetisation_T": 0.13, "site_moments_μB": {"Ag1": -0.07, "Ag2": -0.07, "Mn": 2.5, "S": -0.1}, "spin_polarisation_at_fermi_level_percent": 96, "whole_band_gap_of_the_insulating_spin_eV": 1.22, "list_of_orders": [{"order": "parallel spins", "energy_meV_per_magnetic_atom": 0}, {"order": "spins opposed in none of the Mn–Mn pairs at 5.68 Å and half at 6.70 Å", "energy_meV_per_magnetic_atom": 12.3}, {"order": "spins opposed in none of the Mn–Mn pairs at 5.68 Å and all at 6.70 Å", "energy_meV_per_magnetic_atom": 21}, {"order": "spins opposed in half of the Mn–Mn pairs at 5.68 Å and half at 6.70 Å", "energy_meV_per_magnetic_atom": 37}, {"order": "spins opposed in all of the Mn–Mn pairs at 5.68 Å and half at 6.70 Å", "energy_meV_per_magnetic_atom": 58}]}, "ground_state": {"method": "r²SCAN", "program": "dft", "energy_above_hull_meV_per_atom": 103}, "notes_on_the_results": {"notes": ["By their coarse meshes of k-points, the list's energies can be several meV off.", "This is the lowest state found from 11 collinear starts. The list's distances and energies, per Mn, are from rougher runs with fewer k-points, on the structure relaxed from parallel spins. With the two compared states relaxed and with the full k-points, the best other state of short period (spins opposed in none of the pairs at 5.68 Å and all at 6.70 Å) lies 17.7 meV per Mn higher. An order that turns over less often, as with two layers up and two down, or unevenly, as with one spin in four, lies closer to parallel spins, at +9.2 meV per Mn with the full k-points, but isn't counted as the best other state. The list leaves out the state without moments, which lies at +840.", "It is a half-metal, with its gap in the minority spin."]}}